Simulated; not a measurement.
{"formula": "Ag2Hf(PO4)2", "space_group": "P-3", "property": "spin–orbit splittings at the band edges", "method": {"name": "r²SCAN with spin–orbit coupling", "program": "dft", "known_error": "In our tests on 11 semiconductors with no atom heavier than tellurium, r²SCAN's split-off energies were typically 5% under the measured ones (in Carrier and Wei, arXiv:cond-mat/0403409), while its gaps are usually too narrow, and its spin splittings have had only one test against measurement (Sakano et al., arXiv:1205.3005)."}, "notes": ["The bands, and so the gap, were made self-consistent with spin–orbit coupling, with no atom moved.", "The crystal has an inversion, which with time reversal keeps every level twofold, so no band's spins are split.", "Coordinates of k are in the reciprocal axes of the conventional cell.", "The remaining notes are on the crystal's structure and ground state.", "r²SCAN puts Cu's and Ag's filled d levels too high, so such a compound's gap is typically 0.8 to 1.5 eV too narrow, and can close."], "structure": {"cell": {"a": 5.025, "c": 8.416}, "sites": [["Ag", "2d", "1/3", "2/3", 0.3482], ["Hf", "1a", 0, 0, 0], ["P", "2d", "1/3", "2/3", 0.7901], ["O", "2d", "1/3", "2/3", 0.6119], ["O", "6g", 0.0652, 0.3614, 0.8556]], "relaxed_in": "r²SCAN", "starting_structure": "a calculated one, made by putting other elements into a structure from the Materials Project or the Crystallography Open Database and relaxing it with the learned potential PET-OMat"}, "values": {"r²SCAN_gap_without_the_coupling_eV": 3.39, "r²SCAN_gap_with_the_coupling_eV": 3.32, "valence_top_at": "near k = (0.67, −0.33, 0.38)", "conduction_bottom_at": "Γ", "valence_spin_splitting_meV": 0, "valence_spin_splitting_coefficient_α_eV_Å": 0, "conduction_spin_splitting_meV": 0, "conduction_spin_splitting_coefficient_α_eV_Å": 0}, "ground_state": {"method": "r²SCAN", "program": "dft", "energy_above_hull_meV_per_atom": 51, "magnetic_order": "none"}, "notes_on_the_results": {"notes": ["Without the coupling, neither edge is a threefold level that lies clear of the other bands, so no split-off energy is given."]}, "run_times": {"this_property": ["r²SCAN+SOC single point with band energies (13 atoms, 75 k-points, with a search for the band edges over many further k-points): 14 s on 16 vCPUs (AMD EPYC)."]}}